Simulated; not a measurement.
{"formula": "CoTi6N3", "space_group": "P2_1/m", "property": "plasma frequency and Fermi velocity", "method": {"name": "r²SCAN", "program": "The DFT code and BoltzTraP2 26.3.1", "known_error": "In our tests on 28 metals, its plasma frequencies missed the measured ones by 13% in the median and were mostly too high, most of all in the magnets Fe and FeSn, at 1.7 and 2.6 times the measured."}, "notes": ["BoltzTraP2 interpolated the bands from 650 irreducible k-points. The sums over the Fermi surface are at 300 K, without spin–orbit coupling. The plasma frequency is Drude's, unscreened. All electrons are taken to have one mean free path λ, which isn't calculated. Correlations that make electrons heavier are left out.", "These are the figures of the magnetic order that is given, and can change much with that order.", "The remaining notes are on the crystal's structure and ground state.", "r²SCAN can give a metal moments that are too large, or that the real one lacks, and can choose the wrong order."], "values": {"plasma_frequency_eV": 1.7, "rms_fermi_velocity_1e5_m_per_s": 1.65, "resistivity_times_mean_free_path_1e-16_ohm_m2": 30.4, "lowest_plasma_frequency_eV": 1.29, "highest_plasma_frequency_eV": 2.03, "resistivity_times_mean_free_path_along_best_axis_1e-16_ohm_m2": 22.3, "resistivity_times_mean_free_path_along_worst_axis_1e-16_ohm_m2": 48.7}, "structure": {"cell": {"a": 9.007, "b": 2.991, "c": 9.478, "beta": 110.4}, "sites": [["Co", "2e", 0.1261, 0.25, 0.3876], ["Ti", "2e", 0.0345, 0.25, 0.8679], ["Ti", "2e", 0.268, 0.25, 0.1631], ["Ti", "2e", 0.4317, 0.25, 0.7215], ["Ti", "2e", 0.6468, 0.25, 0.5608], ["Ti", "2e", 0.6585, 0.25, 0.0612], ["Ti", "2e", 0.8662, 0.25, 0.3718], ["N", "2e", 0.2298, 0.25, 0.7833], ["N", "2e", 0.4637, 0.25, 0.3574], ["N", "2e", 0.8524, 0.25, 0.9798]], "relaxed_in": "r²SCAN", "starting_structure": "a calculated one from the Alexandria database"}, "ground_state": {"method": "r²SCAN", "program": "dft", "energy_above_hull_meV_per_atom": 91, "magnetic_order": "antiferromagnetic"}, "notes_on_the_results": {"notes": ["The plasma frequency is 2.03 eV along b, 1.69 normal to the ab plane and 1.29 along a, with a root mean square of 1.70. On their own k-mesh, these sums have 0.48 states per eV and atom at the Fermi level.", "The resistivity times λ is 22.3 × 10⁻¹⁶ Ω m² along b, 30.0 normal to the ab plane and 48.7 along a, with a harmonic mean of 30.4."]}, "run_times": {"this_property": ["r²SCAN single point with band energies, 6 runs (20 atoms, 390 k-points, spin-polarised): from 1.8 min to 5.8 min (both of those: bands at 320 k-points) on 16 vCPUs, summing to 23 min.", "BoltzTraP2, band interpolation and Boltzmann transport, 3 runs (20 atoms, 18 bands): from 4 s (88 irreducible k-points) to 6 s (650 irreducible k-points) on 4 vCPUs (Intel Xeon), summing to 14 s.", "Together these used 6.2 vCPU-hours."]}}